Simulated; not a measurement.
{"formula": "Ti2IrPdCu2Ga2", "space_group": "P-4m2", "property": "orbital make-up of the electronic states", "method": {"name": "r²SCAN, with Löwdin's projections of the states", "program": "our DFT code", "known_error": "In our tests on 61 crystals, our DFT code and VASP agreed within 0.05 eV on a centre and 1 point on a share nine times in ten, but another choice of orbitals often changes a share by 10 to 60% of itself, and typically moves a centre by 0.1 eV, or by 0.3 for an early metal's d and 0.7 for a metal's p."}, "notes": ["Our DFT code projects the states on free atoms' orbitals, made orthogonal by Löwdin's method, and our own script averages over energy, so counts and shares are approximate.", "A shell's centre is the mean energy of the middle 80% of its filled states, over all its element's atoms, and its marks are the means around their 10% and 90% points. Its count includes its share of the bonds, so a formally empty shell has one too.", "Energies are from the Fermi level, and states are counted down to −12 eV, or −17 for Ti 3d, Ga 4s and Ga 4p. A shell may have gaps between its marks, so its centre is a mean and needn't be a level. Weight in a distant band can pull a mark far out, and the centre too.", "Densities of states are of both spins, and are converged to about 5%, except beside narrow peaks and in dips. Those at the Fermi level are averaged over about 0.1 eV, so beside a steep edge they take in its tail.", "The rest of the states lies in shells that aren't named, such as most elements' outer s, or in no orbital, as between the atoms. Most metals' empty p shells aren't projected on, so their neighbours' counts and shares take in part of that weight.", "These states are calculated without spin–orbit coupling, which would split Ir 5d."], "values": {"filled_shells": {"Ti 3d": {"electrons_per_atom": 2.9, "centre_eV": -2.29, "lower_mark_eV": -5.4, "upper_mark_eV": -0.2}, "Ir 5d": {"electrons_per_atom": 8.0, "centre_eV": -3.35, "lower_mark_eV": -5.2, "upper_mark_eV": -1.5}, "Pd 4d": {"electrons_per_atom": 9.2, "centre_eV": -4.01, "lower_mark_eV": -5.4, "upper_mark_eV": -2.4}, "Cu 3d": {"electrons_per_atom": 9.7, "centre_eV": -3.42, "lower_mark_eV": -4.5, "upper_mark_eV": -2.3}, "Ga 4s": {"electrons_per_atom": 1.2, "centre_eV": -7.52, "lower_mark_eV": -9.3, "upper_mark_eV": -2.3}, "Ga 4p": {"electrons_per_atom": 2.7, "centre_eV": -3.64, "lower_mark_eV": -6.3, "upper_mark_eV": -0.6}}, "states_at_the_fermi_level_per_eV_per_atom": 0.53, "mean_states_per_eV_per_atom_in_ranges_from_the_fermi_level": {"−1.5 to 0 eV": 0.56, "−0.3 to 0 eV": 0.65, "0 to 0.3 eV": 0.46, "0 to 1.5 eV": 0.62}, "shares_at_the_fermi_level_percent": {"Ti 3d": 55, "Ga 4p": 14, "Cu 3d": 11, "Ir 5d": 9, "Pd 4d": 2, "Ga 4s": 1, "the rest": 6}, "states_at_the_fermi_level_per_eV_per_atom_of_its_element": {"Ti 3d": 1.17, "Ir 5d": 0.4, "Pd 4d": 0.1, "Cu 3d": 0.24, "Ga 4s": 0.022, "Ga 4p": 0.3}}, "structure": {"cell": {"a": 4.279, "c": 6.144}, "sites": [["Ti", "2g", 0, 0.5, 0.2421], ["Ir", "1a", 0, 0, 0], ["Pd", "1c", 0.5, 0.5, 0.5], ["Cu", "1b", 0.5, 0.5, 0], ["Cu", "1d", 0, 0, 0.5], ["Ga", "2g", 0, 0.5, 0.7474]], "relaxed_in": "r²SCAN", "starting_structure": "a calculated one from the Open Quantum Materials Database"}, "ground_state": {"method": "r²SCAN", "program": "our DFT code", "energy_above_hull_meV_per_atom": 68, "magnetic_order": "none"}, "notes_on_the_results": {"notes": ["Within 1.5 eV of the Fermi level the density of states, per eV and atom and averaged over about 0.1 eV, is highest (1.44) at the upper end of that range. Within 1.5 eV of the Fermi level it is lowest (0.15) at +0.45 eV."]}, "run_times": {"this_property": ["Our DFT code, r²SCAN single point with density of states (8 atoms, 384 k-points, 2,475-point k-mesh for the density of states): 73 s on 4 vCPUs (AMD EPYC)."]}}